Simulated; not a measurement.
{"formula": "AgBCl4", "space_group": "P-42c", "property": "refractive index and optical absorption", "method": {"name": "r²SCAN+rVV10 by independent particles, moved to HSE06's gap, without excitons, local fields, phonons or spin–orbit coupling", "program": "dft", "known_error": "In our tests on 54 crystals with direct gaps over 1.2 eV, it missed the refractive index measured below the gap by 3% on average, while Abbe numbers were about a quarter too high, and absorption near the edge was often only half the measured."}, "notes": ["The onsets rest on HSE06's gap, which is too narrow in such halides, and leave out excitons, which lower a real edge and so take back part of that error. In our tests on five, that gap lay from 1.5 eV under the measured edge of absorption to 0.3 above it.", "The remaining notes are on the crystal's structure and ground state.", "r²SCAN+rVV10 puts Cu's and Ag's filled d levels too high, so such a compound's gap is typically 1 to 2 eV too narrow, and can close."], "values": {"refractive_index_at_long_wavelengths": 1.71, "electronic_permittivity": 2.92, "refractive_index_at_589_nm": 1.73, "refractive_index_at_589_nm_by_polarisation": {"across c": 1.73, "along c": 1.74}, "birefringence_at_long_wavelengths": 0.007, "birefringence_at_589_nm": 0.009, "abbe_number": 44, "onset_of_direct_absorption_at_1_per_μm_eV": 5.59, "onset_above_band_gap_eV": 0.29, "onset_of_direct_absorption_at_10_per_μm_eV": 6.08, "direct_absorption_at_589_nm_per_μm": 0, "efficiency_of_an_ideal_solar_cell_0.5_μm_thick_by_direct_absorption_percent": 0.0}, "structure": {"cell": {"a": 5.616, "c": 9.768}, "sites": [["Ag", "2e", 0, 0, 0], ["B", "2b", 0.5, 0, 0.25], ["Cl", "8n", 0.205, 0.3173, 0.6434]], "relaxed_in": "r²SCAN+rVV10", "starting_structure": "a calculated one, made by putting other elements into a structure from the Materials Project or the Crystallography Open Database and relaxing it with the learned potential PET-OMat"}, "ground_state": {"method": "r²SCAN+rVV10", "program": "dft", "energy_above_hull_meV_per_atom": 57, "magnetic_order": "none"}, "notes_on_the_results": {"notes": ["Every transition is moved up by 1.10 eV, which makes the least direct gap 5.49 eV, as in HSE06. The band gap in HSE06 is 5.30 eV, and without phonons nothing is absorbed between the two.", "The transition across r²SCAN+rVV10's least direct gap, at Γ, is allowed: its Kane energy 2|p|²/m is 1.08 eV, as a mean over polarisations (0.00 across c and 3.2 along c). Another strong transition lies only 0.12 eV higher, and isn't counted.", "Some polarisation reaches 1 per μm at 5.51 eV, and at 5.64 eV all of them do, a spread of 0.13 eV. By axis, it is first reached at 5.64 eV across c and 5.51 eV along c.", "Up to 12 eV, the mean ε₂, smoothed by 0.1 eV, has peaks of 1.6 at 6.4 eV and 4.4 at 9.9 eV."]}, "run_times": {"this_property": ["HSE06 single point with band energies (12 atoms, 18 k-points, bands at 5 k-points): 26 s on 16 vCPUs (Intel Xeon).", "r²SCAN+rVV10 single point with independent-particle optics (12 atoms, 75 k-points, 107 bands, k·p interpolation between the k-points): 61 s on 4 vCPUs (Intel Xeon).", "r²SCAN+rVV10 single point with independent-particle optics (12 atoms, 75 k-points, 1 k-point for the optics, 29 empty bands): 33 s on 4 vCPUs (Intel Xeon).", "Together these used 13 vCPU-minutes."]}}